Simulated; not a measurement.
{"formula": "AgCu3V4O12", "space_group": "Im-3", "property": "surface energy and work function", "of": {"face": "(1 1 0)", "terminations": ["half a plane of O, with 2 O at 0.60 Å and O at 0.96 Å beneath it as cut", "half a plane of O, with Cu2V2O2 at 1.00 Å beneath it as cut"]}, "method": {"name": "r²SCAN on a slab", "program": "dft"}, "notes": ["The cut leaves half of one plane on each side, and a face that ends in a whole plane can have very different values.", "The cut breaks 10.8 V–O (1.91 Å), 5.4 Ag–O (2.60 Å) and 5.4 Cu–O (1.96 Å) bonds per nm², besides 10.8 Cu–O (2.67 Å) contacts, for the two new faces together.", "The slab's two sides differ, so its energy and stress are their means, and any pair of numbers is in the order of the terminations.", "The slab is bare and stoichiometric. A learned potential (PET-OMat) chose its cut and starting positions, from which r²SCAN relaxed it, with its middle held.", "The remaining notes are on the crystal's structure and ground state.", "The measured crystal that matches it was made under high pressure, and may be only metastable at normal pressure.", "r²SCAN binds monovalent Cu in oxides too weakly against divalent Cu and the metal, by about 0.1 eV for each Cu atom in our test against measurement. So it makes Cu₂O unstable against CuO and Cu, though the real one is stable.", "Without a U, r²SCAN can turn an insulating oxide or halide with moments into a metal.", "r²SCAN can give a metal moments that are too large, or that the real one lacks, and can choose the wrong order."], "caution": "Some of these results are doubtful; see the notes after them.", "structure": {"cell": {"a": 7.252}, "sites": [["Ag", "2a", 0, 0, 0], ["Cu", "6b", 0, 0.5, 0.5], ["V", "8c", 0.25, 0.25, 0.25], ["O", "24g", 0, 0.1875, 0.3053]], "relaxed_in": "r²SCAN", "starting_structure": "a measured one from the Crystallography Open Database", "slab": {"atoms": 40, "thickness_A": 10.3, "surface_cell": {"a": 6.28, "b": 6.28, "gamma": 109.5}}}, "values": {"mean_surface_energy_J_per_m2": null, "work_function_eV": null}, "ground_state": {"method": "r²SCAN", "program": "dft", "energy_above_hull_meV_per_atom": 63, "magnetic_order": "ferrimagnetic"}, "notes_on_the_results": {"notes": ["The slab, or the cell that it's set against, may not have kept the crystal's state of spins and orbitals. So its figures are unreliable, and none is given as a value."], "on_the_method": {"known_error": "None applies, since it gives no value."}}, "run_times": {"this_property": ["The learned potential PET-OMat, first guess at the structure, which DFT may not use (20 atoms): 7 s on 4 vCPUs (AMD EPYC).", "The learned potential PET-OMat, screening and relaxations of candidate slabs, 4 runs: from 2.9 min (at most 96 atoms, 1 face) to 5.0 min (at most 140 atoms, 5 faces) on 16 vCPUs, summing to 16 min.", "r²SCAN relaxation in a fixed cell, 5 runs (spin-polarised, cell with vacuum): from 1.9 min (60 atoms, 25 k-points, 12 steps) to 13 min (80 atoms, 24 k-points, 10 steps) on 16 vCPUs, summing to 37 min.", "r²SCAN single point, 3 runs (spin-polarised): from 7 s (20 atoms, 1,053 k-points) to 18 s (80 atoms, 54 k-points, cell with vacuum) on one H100 GPU, summing to 35 s.", "r²SCAN single point, 6 runs (spin-polarised): from 2.6 min (20 atoms, 1,152 k-points) to 16 min (80 atoms, 45 k-points, cell with vacuum) on 16 vCPUs, summing to 38 min.", "Together these used 24 vCPU-hours and 35 s of an H100.", "These runs were for 5 cuts of its faces together."]}}